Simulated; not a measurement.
{"formula": "Ni2SiO4", "space_group": "Fd-3m", "property": "the elastic constants, and the bulk, shear and Young's moduli", "method": {"name": "small strains, starting from the crystal as relaxed in r²SCAN", "program": "our DFT code", "run_in": "r²SCAN", "as_run": ["Our DFT code strained the relaxed crystal, in r²SCAN."], "in_general": "The cell is strained slightly along each independent direction, its atoms are relaxed, and the elastic constants are read from the stresses, in the ground state's own method and magnetic order. The moduli are Hill's means for a dense polycrystal at 0 K. They say how a perfect crystal gives at first, and nothing of when it yields or breaks. Our DFT code, VASP or ABINIT gives the forces and stresses, and our own scripts fit the constants to them. Outside our DFT code they also relax the atoms, and they correct VASP's stress for its cutoff."}, "notes": ["Our DFT code strained the relaxed crystal, in r²SCAN."], "structure": {"origin_choice": 2, "cell": {"a": 8.04}, "sites": [["Ni", "16c", 0, 0, 0], ["Si", "8b", 0.375, 0.375, 0.375], ["O", "32e", 0.2561, 0.2561, 0.2561]], "relaxed_in": "r²SCAN", "starting_structure": "a measured one from the Crystallography Open Database"}, "values": {"bulk_modulus_in_GPa": 227, "shear_modulus_in_GPa": 107, "Young's_modulus_in_GPa": 277}, "notes_on_the_results": {"notes": ["Elastic constants in GPa (atoms relaxed under strains of about 1%, averaged over magnetic domains): C₁₁ = 375, C₁₂ = 153, C₄₄ = 104.", "A polycrystal, by Hill's mean: bulk modulus 227 GPa, shear modulus 107 GPa, Young's modulus 277 GPa, Poisson's ratio 0.30."]}, "run_times": {"this_calculation": ["Our DFT code, r²SCAN relaxation in a fixed cell for the elastic constants, 5 runs (28 atoms, 72 k-points, spin-polarised): from 21 s (1 step) to 45 s (5 steps) on 16 vCPUs, summing to 2.9 min."]}}